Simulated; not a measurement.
{"formula": "Y6NS5", "space_group": "C2/m", "property": "electric field gradients and quadrupole couplings", "method": {"name": "r²SCAN", "program": "dft", "known_error": "In our tests on 74 crystals, 83 quadrupole couplings of various elements lay typically 10% from the measured ones, and within 25% four times in five, though small ones can be far off."}, "notes": ["The gradients are for atoms at rest. Vzz is the tensor's principal value of largest size. A coupling is the size of eQVzz/h, for the isotope's tabulated quadrupole moment Q (Stone, IAEA, INDC(NDS)-0833, 2021). A site's number counts its element's sites in the structure's order."], "caution": "Some of these results are doubtful; see the notes after them.", "values": {"sites": {"Y1": {"Vzz_1e21_V_per_m2": 0.46, "asymmetry": 0.02}, "Y2": {"Vzz_1e21_V_per_m2": -0.46, "asymmetry": 0.97}, "N": {"Vzz_1e21_V_per_m2": 0.25, "asymmetry": 0.37, "Vzz_axis": "at 71° to its shortest bond (to Y)", "isotope": "14N", "quadrupole_coupling_size_MHz": 0.125, "highest_NQR_line_MHz": 0.105}, "S1": {"Vzz_1e21_V_per_m2": -1.83, "asymmetry": 0.64, "isotope": "33S", "quadrupole_coupling_size_MHz": 3.08, "highest_NQR_line_MHz": 1.64}, "S2": {"Vzz_1e21_V_per_m2": -0.76, "asymmetry": 0.07, "isotope": "33S", "quadrupole_coupling_size_MHz": 1.27, "highest_NQR_line_MHz": 0.638}, "S3": {"Vzz_1e21_V_per_m2": -1.04, "asymmetry": 0.04, "isotope": "33S", "quadrupole_coupling_size_MHz": 1.75, "highest_NQR_line_MHz": 0.875}}}, "structure": {"cell": {"a": 6.651, "b": 11.506, "c": 6.678, "beta": 109.37}, "sites": [["Y", "4i", 0.2315, 0, 0.7714], ["Y", "8j", 0.2287, 0.1536, 0.2256], ["N", "2a", 0, 0, 0], ["S", "2d", 0, 0.5, 0.5], ["S", "4g", 0, 0.3337, 0], ["S", "4h", 0, 0.1717, 0.5]], "relaxed_in": "r²SCAN", "starting_structure": "a calculated one from the Alexandria database"}, "ground_state": {"method": "r²SCAN", "program": "dft", "energy_above_hull_meV_per_atom": 30, "magnetic_order": "none"}, "notes_on_the_results": {"notes": ["By Löwdin's projections, N's p orbital along the axis of Vzz holds 1.40 electrons, and the two across it 1.41 each on average. These counts move charge from anions to cations, so they compare only between sites with like neighbours, and to about 0.03 electron. In our tests an imbalance of under 0.2 electron followed the gradient poorly.", "At Y1, Y2, S1, S2 and S3, a coarser mesh of k-points may change the gradient by up to a quarter, or by 0.04 × 10²¹ V/m² where it is small.", "Where the asymmetry is near 1, Vzz's sign and axis say little."]}, "run_times": {"this_property": ["r²SCAN single point with electric field gradients, 2 runs (12 atoms): 12 s (448 k-points) and 16 s (768 k-points) on 16 vCPUs (AMD EPYC).", "r²SCAN single point (12 atoms, 448 k-points): 16 s on 16 vCPUs (AMD EPYC).", "Together these used 12 vCPU-minutes."]}}